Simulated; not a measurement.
{"formula": "La3CmO4Cl4", "space_group": "Pmm2", "property": "electric field gradients and quadrupole couplings", "method": {"name": "r²SCAN", "program": "dft", "known_error": "In our tests on 74 crystals, none a known magnet or with a U, 83 quadrupole couplings lay typically 10% from the measured ones, but small ones can be far off, and in four salts with nearly degenerate d orbitals Fe's Mössbauer splittings were mostly 1.6 to 3 times too large."}, "notes": ["The gradients are for atoms at rest. Vzz is the tensor's principal value of largest size. A coupling is the size of eQVzz/h, for the isotope's tabulated quadrupole moment Q (Stone, IAEA, INDC(NDS)-0833, 2021). A site's number counts its element's sites in the structure's order.", "Spin–orbit coupling is left out, which can move the gradients at and beside Cm. In our tests it moved some heavy elements' by next to nothing, and Bi's in Bi₂Se₃ by over half.", "The gradients are those of the magnetic state, whose order, uneven filling of the orbitals or slight distortion can give a site a gradient or an asymmetry that the structure's symmetry forbids. Where it makes a site's atoms differ, the largest is given. An NQR line leaves out the hyperfine field of that order, which would split it.", "The remaining notes are on the crystal's structure and ground state.", "Nearly all the compounds of Cm from which the hull is built are copies of like elements' compounds, so a missing competing phase is likelier than usual.", "The gap in r²SCAN is typically 20 to 30% too narrow, by our tests.", "With spin–orbit coupling a gap in r²SCAN is usually too narrow, so it needn't be nearer the real one than the gap without.", "r²SCAN can choose the wrong magnetic order, or give one to a crystal that really has none."], "caution": "Some of these results are doubtful; see the notes after them.", "values": {"sites": {"La1": {"Vzz_1e21_V_per_m2": 5.79, "asymmetry": 0.17, "isotope": "139La", "quadrupole_coupling_size_MHz": 28.9, "highest_NQR_line_MHz": 6.17}, "La2": {"Vzz_1e21_V_per_m2": 4.84, "asymmetry": 0.02, "isotope": "139La", "quadrupole_coupling_size_MHz": 24.1, "highest_NQR_line_MHz": 5.17}, "Cm": {"Vzz_1e21_V_per_m2": null}, "O1": {"Vzz_1e21_V_per_m2": 0.198, "asymmetry": 0.71, "isotope": "17O", "quadrupole_coupling_size_MHz": 0.122, "highest_NQR_line_MHz": 0.034}, "O2": {"Vzz_1e21_V_per_m2": -0.98, "asymmetry": 0.97, "isotope": "17O", "quadrupole_coupling_size_MHz": 0.604, "highest_NQR_line_MHz": 0.161}, "O3": {"Vzz_1e21_V_per_m2": -0.58, "asymmetry": 0.92, "isotope": "17O", "quadrupole_coupling_size_MHz": 0.36, "highest_NQR_line_MHz": 0.096}, "Cl1": {"Vzz_1e21_V_per_m2": -0.56, "asymmetry": 0.24, "Vzz_axis": "along c (towards a neighbouring La)", "isotope": "35Cl", "quadrupole_coupling_size_MHz": 1.12, "highest_NQR_line_MHz": 0.563}, "Cl2": {"Vzz_1e21_V_per_m2": -0.132, "asymmetry": 0.44, "Vzz_axis": "along b", "isotope": "35Cl", "quadrupole_coupling_size_MHz": 0.26, "highest_NQR_line_MHz": 0.134}, "Cl3": {"Vzz_1e21_V_per_m2": -0.99, "asymmetry": 0.02, "Vzz_axis": "towards a neighbouring La", "isotope": "35Cl", "quadrupole_coupling_size_MHz": 1.96, "highest_NQR_line_MHz": 0.982}}}, "structure": {"cell": {"a": 4.088, "b": 8.171, "c": 6.918}, "sites": [["La", "1a", 0, 0, 0], ["La", "2h", 0.5, 0.2515, 0.3527], ["Cm", "1b", 0, 0.5, 0.0075], ["O", "1c", 0.5, 0, 0.1769], ["O", "1d", 0.5, 0.5, 0.1736], ["O", "2g", 0, 0.2544, 0.1756], ["Cl", "1a", 0, 0, 0.5449], ["Cl", "1b", 0, 0.5, 0.5514], ["Cl", "2h", 0.5, 0.2529, 0.8104]], "relaxed_in": "r²SCAN", "starting_structure": "a guess, made by putting other elements into another crystal's structure, with its cell estimated from like compounds, by learned potentials and a fit to DFT's volumes"}, "ground_state": {"method": "r²SCAN", "program": "dft", "energy_above_hull_meV_per_atom": 4, "magnetic_order": "antiferromagnetic"}, "notes_on_the_results": {"notes": ["In 10²¹ V/m², Vzz comes out as +28.7 (asymmetry 0.12) at Cm. That isn't given as a value, since the f shell may be partly filled, and this calculation can't be relied on for which of its orbitals are filled.", "By Löwdin's projections, Cl1's p orbital along the axis of Vzz holds 1.82 electrons, and the two across it 1.83 each on average; Cl2's p orbital along the axis of Vzz holds 1.83 electrons, and the two across it 1.82 each on average; Cl3's p orbital along the axis of Vzz holds 1.82 electrons, and the two across it 1.83 each on average. These counts move charge from anions to cations, so they compare only between sites with like neighbours, and to about 0.03 electron. In our tests an imbalance of under 0.2 electron followed the gradient poorly.", "Where the asymmetry is near 1, Vzz's sign and axis say little."]}, "run_times": {"this_property": ["r²SCAN single point with electric field gradients (24 atoms, 96 k-points, spin-polarised): 23 s on 16 vCPUs (AMD EPYC).", "r²SCAN single point (24 atoms, 96 k-points, spin-polarised): 77 s on 16 vCPUs (Intel Xeon).", "Together these used 27 vCPU-minutes."]}}